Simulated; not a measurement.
{"formula": "OsO4", "space_group": "C2/c", "property": "relaxed structure and ground state", "method": {"name": "r²SCAN0", "program": "dft", "in_general": "The crystal is relaxed with density functional theory in a plane-wave PAW code, using r²SCAN0, a hybrid of r²SCAN with a quarter of exact exchange, with spin. DFT starts from a learned potential's guess (PET-MAD or PET-OMat) where that lies near the starting structure, and from the starting structure too where the guess goes far. A few collinear magnetic orders are tried wherever a moment survives, and the relaxation keeps the starting symmetry unless such an order lowers it. All this is at 0 K, for perfectly ordered crystals, without zero-point energy, spin–orbit coupling, a Hubbard U or long-range dispersion forces. Here r²SCAN relaxes each crystal first and searches its magnetic orders. r²SCAN0 then relaxes it again on a coarser k-mesh, and its energy is corrected to the usual mesh by the change that r²SCAN shows between the two. In HSE06, where we tested it, that leaves an error of about 2 meV per atom in an insulator, and up to 20 in a metal. Where both functionals give a crystal no moments and a gap of over 0.15 eV, and r²SCAN shows that the coarser mesh displaces its structure, that is corrected in the same way.", "caveats": ["An early structure has it in C2. This is the later one, in C2/c."]}, "values": {"volume_Å3_per_atom": 16.24, "density_g_per_cm3": 5.2, "formation_energy_eV_per_atom": -0.785, "band_gap_eV": 5.97, "least_direct_gap_eV": 6.03, "magnetic_order": "none"}, "structure": {"cell": {"a": 9.426, "b": 4.486, "c": 8.58, "beta": 116.46}, "sites": [["Os", "4e", 0, 0.2478, 0.25], ["O", "8f", 0.1133, 0.0312, 0.4195], ["O", "8f", 0.1158, 0.4643, 0.1951]], "relaxed_in": "r²SCAN0", "starting_structure": "a calculated one from the Materials Project", "before_relaxation": {"space_group": "C2/c", "cell": {"a": 9.322, "b": 4.436, "c": 8.466, "beta": 116.43}, "sites": [["Os", "4e", 0, 0.2467, 0.25], ["O", "8f", 0.1172, 0.0232, 0.4252], ["O", "8f", 0.1192, 0.47, 0.1927]]}}, "notes_on_the_results": {"notes": ["Relaxed OsO₄: space group C2/c, 10 atoms in the primitive cell, 16.24 Å³ per atom, 5.20 g/cm³", "Neighbours: Os has 4 O at 1.68 Å [OsO₄ tetrahedron]. O1 has 1 Os at 1.68 Å. O2 has 1 Os at 1.68 Å.", "The strongest bonds, judged by their lengths, form separate OsO₄ groups, and the shortest contact between those is O–O at 3.03 Å.", "Formation energy: −0.785 eV per atom, from hcp Os (space group P6_3/mmc) and O₂ molecules.", "Magnetism: no moments.", "r²SCAN had relaxed the crystal to 16.14 Å³ per atom.", "Band gap (r²SCAN0): 5.97 eV, indirect, from the zone-boundary point k = (0.5, 0.5, −0.5) to the zone-boundary point k = (1, 0, 0). The least direct gap is 6.03 eV, at the zone-boundary point k = (1, 0, 0). On this structure r²SCAN's gap is 3.98 eV, and its least direct gap is 4.04 eV. Here k is in the reciprocal axes of the conventional cell."]}, "run_times": {"this_calculation": ["r²SCAN single point, 3 runs (10 atoms): from 3 s (25 k-points) to 8 s (240 k-points) on 4 vCPUs (Intel Xeon), summing to 19 s.", "r²SCAN relaxation (10 atoms, 64 k-points, 8 steps): 22 s on 4 vCPUs (Intel Xeon).", "r²SCAN relaxation (10 atoms, 240 k-points, 2 steps): 6 s on 16 vCPUs (AMD EPYC).", "r²SCAN0 relaxation (10 atoms, 25 k-points, 6 steps): 22 s on 16 vCPUs (AMD EPYC).", "r²SCAN single point with band energies (10 atoms, 64 k-points, bands at 141 k-points): 12 s on 16 vCPUs (Intel Xeon).", "r²SCAN single point with band energies, 2 runs (10 atoms, 64 k-points): 5 s (bands at 34 k-points) and 7 s (bands at 66 k-points) on 4 vCPUs (Intel Xeon).", "r²SCAN0 single point with band energies (10 atoms, 30 k-points, bands at 3 k-points): 8 s on 16 vCPUs (AMD EPYC).", "Together these used 16 vCPU-minutes."]}}